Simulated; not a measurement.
{"formula": "YFe4P12", "space_group": "Im-3", "property": "vacancy", "of": {"defect": "Fe vacancy", "charge": 0}, "method": {"name": "r²SCAN supercell, relaxed in a fixed cell", "program": "dft", "known_error": "In 25 pure metals the vacancy's energy was 0.3 eV from the measured one on average and up to 1.1 eV off; no alloy or metallic compound was checked, and of magnetic compounds only two oxides, whose O vacancies were 0.3 and 0.9 eV too high."}, "notes": ["It is in a supercell of 68 atoms that repeats every 11.0 Å.", "In the compound the chemical potential of Fe is at most its element's, and wherever it is lower, the vacancy costs less by as much.", "The remaining notes are on the crystal's structure and ground state.", "r²SCAN puts the magnetic metals Cr, Fe and Co too low in energy beside many of their compounds, so one that has been made can seem unstable, most of all where that element is among its competing phases."], "structure": {"cell": {"a": 7.757}, "sites": [["Y", "2a", 0, 0, 0], ["Fe", "8c", 0.25, 0.25, 0.25], ["P", "24g", 0, 0.1499, 0.3521]], "relaxed_in": "r²SCAN", "starting_structure": "a calculated one from the Materials Cloud three-dimensional crystals database, as copied in the data set Massive Atomic Diversity"}, "values": {"formation_energy_with_its_atom_put_in_its_element_eV": 3.27, "the_same_with_no_atom_moved_eV": 3.58, "element_as": "ferromagnetic bcc Fe (space group Im-3m)", "change_of_net_moment_muB": 0.0}, "ground_state": {"method": "r²SCAN", "program": "dft", "energy_above_hull_meV_per_atom": 31, "magnetic_order": "none"}, "notes_on_the_results": {"notes": ["Relaxing moves the nearest atoms: 6 P by 0.08 Å outwards.", "A learned potential (PET-OMat) gave DFT its first guess, and found no other low minimum by pushing the atoms around this vacancy."]}, "run_times": {"this_property": ["The learned potential PET-OMat, relaxations of a supercell with a vacancy (67 atoms, 1 defect position): 28 s on 16 vCPUs (AMD EPYC).", "r²SCAN relaxation in a fixed cell, 2 runs (16 k-points): 19 s (67 atoms, 6 steps) and 28 s (68 atoms, 4 steps) on 16 vCPUs (Intel Xeon).", "r²SCAN single point, 5 runs: from 9 s (17 atoms, 864 k-points) to 90 s (67 atoms, 6×6×6 k-mesh) on 16 vCPUs (Intel Xeon), summing to 3.2 min.", "r²SCAN single point (17 atoms, 4×4×4 k-mesh): 6 s on 4 vCPUs (Intel Xeon).", "Together these used 72 vCPU-minutes.", "Its runs, timed or not, include those on the perfect crystal, but not any shared ones behind its element's energy."]}}